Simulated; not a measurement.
{"fragment": "W", "formula": "W", "face": "tetragonal WSi₂(112)", "about": "Part of a network of reactions for the thermal atomic layer deposition of WSi2 on itself. The slab was cut from the crystal at rev-vdW-DF2's lattice (a = 3.226, c = 7.858 Å), and is 8.4 Å thick, with its lowest 57% of atoms held and Si outermost. In rev-vdW-DF2 it had the lowest surface energy of 19 endings of 9 low-index faces that aren't polar, each in its smallest cell, at chemical potentials midway between those of the film's equilibria with its two neighbouring solids. In rev-vdW-DF2's tests of this slab with Cl, CO and an adatom, a finer k-mesh than the energies' moved an energy of adsorption by up to 0.005 eV (0.3%), a wider cell (where the site was the same) by 0.04 eV (2.4%), and more held layers by 0.09 eV (5.5%), where the percentages are of those energies' mean size. Its outer atoms shift off their symmetric places, in patterns that lie within 0.02 eV a cell of one another. The film is taken to be this form of the crystal, though it may grow in another, or be amorphous.", "method": "Plane-wave PAW DFT. rev-vdW-DF2 made the structures and vibrations, from starts that learned potentials proposed, and r²SCAN+rVV10, optB88-vdW and RPBE are single points on those structures. optB88-vdW is close kin to rev-vdW-DF2, so their agreement shows little, and RPBE has no dispersion, so it binds large fragments too weakly. A star marks what is adsorbed. Each fragment is alone in its cell on a clean face, where a film that grows is crowded and rough. Energies are electronic, with no zero-point energy unless they say so. The slab is W24Si60, with its lowest 48 atoms held, in a cell of 1.24 nm² by 22.5 Å, with a dipole correction. Its k-mesh is 2×2 shifted for structures and 3×3 for energies, which are extrapolated from a Gaussian smearing of 0.2 eV. Each energy had a search for lower electronic states. rev-vdW-DF2's also tested for a magnet, and the other methods have spin only where it found one. Free molecules and solids were relaxed in rev-vdW-DF2 too, in cells and meshes of their own, and each method has one cutoff for them and the slab. Atoms count as bonded within 1.22 times the sum of their covalent radii plus 0.1 Å, and hollows of different stacking aren't told apart. Wavenumbers are with the slab held still, so by the reduced mass the stretch of a bond to one of its atoms is too low, by up to about half where that atom is much the lighter.", "search": "The learned potential PET-MAD relaxed 32 starts, which were made by docking it at random sites. Another learned potential relaxed 48 more starts. DFT relaxed 2 of the proposed structures.", "known_errors": ["Against 9 binding energies of H, O and small molecules on Ru, Rh and Ir, derived from measurements, the mean absolute error was 0.33 eV (29% of the mean size) in rev-vdW-DF2, 0.49 (43%) in r²SCAN+rVV10, 0.33 (29%) in optB88-vdW and 0.29 (25%) in RPBE. In rev-vdW-DF2, all of them were too strong. RPBE's error is mostly that of NH₃ and two alkanes, which it binds too weakly or not at all. In rev-vdW-DF2, 7 differences between them of over 0.2 eV (0.61 on average) were 25% off, and 100% had the right sign. So rev-vdW-DF2 missed our pass mark (0.2 eV and 25%, with differences under 50% off and 85% right in sign). Trends between faces are barely tested. No measured case had a halogen, a precursor or a large ligand, or was on Mo or a compound.", "A random 75 early fragments were searched again, about three times as hard and from another seed. In rev-vdW-DF2 that found a state over 0.1 eV lower (3% of a mean formation energy) in 6 of them, by at most 0.8 eV. The larger ones among them had had about 50 to 65 starts on PET-MAD, where later ones have 112."], "formation_energy_eV": {"reaction": "W(solid) → W*", "rev-vdW-DF2": 1.45, "r²SCAN+rVV10": 1.53, "optB88-vdW": 1.44, "RPBE": 1.31, "range": "0.22 eV, 15% of their mean size (0.09 eV without RPBE)", "signs": "agree"}, "in_rev-vdW-DF2": {"bonded": "W to 5 Si and 2 W", "bonds_to_the_slab_Å": {"W1–Si(s)": [2.44, 2.46, 2.47, 2.49, 2.51], "W1–W(s)": [3.16, 3.17]}, "bader_charge_e": -0.07, "work_function_eV": {"clean": 4.63, "with_it": 4.47}, "d_band_centre_of_the_bonded_atoms_when_clean_eV": -0.31, "largest_move_of_a_slab_atom_Å": 0.3, "wavenumbers_cm-1": "118 138 160", "poses_and_their_eV_above_it_on_the_structures_mesh": [["W to 5 Si and 2 W", 0.0], ["W to 4 Si and 1 W", 1.2]], "structure_Å": "W1 0.00 0.00 0.61; Si(s) 0.03 0.04 -1.83; W(s) -0.77 2.49 -1.19; W(s) 2.49 -0.74 -1.20; Si(s) 1.62 1.62 -0.36; Si(s) -1.58 -1.58 -0.53; Si(s) -2.27 0.82 0.10; Si(s) 0.83 -2.27 0.10"}, "run_times": ["a search for a fragment's poses with the learned potential PET-MAD (85 atoms): 84 s on 16 vCPUs (AMD EPYC).", "relaxations with a learned potential, and not DFT (85 atoms): 5 s on one shared H100.", "rev-vdW-DF2 relaxation of a slab, 3 runs (84 to 85 atoms): 26 to 148 s each on 16 vCPUs (AMD EPYC, Intel Xeon).", "rev-vdW-DF2 single point on a slab, with a search for lower electronic states, 3 runs (84 to 85 atoms): 18 to 300 s each on 16 vCPUs (AMD EPYC).", "r²SCAN+rVV10 single point on a slab, with a search for lower electronic states, 2 runs (84 to 85 atoms): 68 to 132 s each on 16 vCPUs (AMD EPYC).", "optB88-vdW single point on a slab, with a search for lower electronic states, 2 runs (84 to 85 atoms): 23 to 37 s each on 16 vCPUs (AMD EPYC).", "RPBE single point on a slab, with a search for lower electronic states, 2 runs (84 to 85 atoms): 18 to 35 s each on 16 vCPUs (AMD EPYC).", "rev-vdW-DF2 force constants of an adsorbate by finite differences in the DFT code (85 atoms): 92 s on 16 vCPUs (AMD EPYC)."]}